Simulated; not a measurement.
{"film": "amorphous In–Zn oxide (In:Zn = 5:1)", "defect": "an oxygen vacancy", "method": "Plane-wave PAW DFT in VASP 6.6.1, with the potentials In_d, Ga_d_GW, Zn, O and H, at 450 eV, in a periodic amorphous cell of about 72 metal atoms, made self-consistent at the one k-point (¼, ¼, ¼). Each run begins with a rough one in PBEsol, which in a charged cell gives a BRMIX warning, as it starts from neutral atoms. Every run is a single point at a structure that r²SCAN relaxed in our DFT code, in a cell that a learned potential had quenched. A defect's structure is a minimum from a search about one site. It needn't be the lowest there, nor its charge the stable one. The cell has one defect for about 100 O, and a uniform background cancels any charge. Its O are matched to the perfect film's by the least movement, which also names any vacant site, and a distance from the defect is from the nearest of that site and its H. r²SCAN and LAK are meta-GGAs, and HSE06 is a screened hybrid. A quadrupole coupling, as NMR sees it, is C_Q = eQV_zz/h, where V_zz is the largest principal value in size of the electric field gradient at the nucleus, with the atoms at rest and no spin. η is that tensor's asymmetry, from 0 to 1, and near 1 the sign of C_Q means little. Q is 2.85783 for ²H, −25.58 for ¹⁷O, 772 for ¹¹⁵In, 107 for ⁷¹Ga and 122 for ⁶⁷Zn, in mb (Pyykkö, Mol. Phys. 116, 1328, 2018), the last good to 8%. The cores are frozen, so their polarisation is left out. The atoms described are any H, any hydroxyl's O, the nearest metal to any H on metal and, where electrons are trapped, the nearby metal or pair of metals whose spheres gain most s electrons in r²SCAN. Beside an H, those must also match the metals that hold the electrons in our DFT code. If that leaves no O or no metal, the most changed one is added, which is that within 4 Å whose 1s level the defect moves most, up or down. In, Ga and Zn count as bonded to O within 2.65, 2.35 and 2.5 Å, and to H within 2.45, 2.2 and 2.25, and H to O within 1.3.", "film's_making": "The film is modelled by 7 cubic, periodic and stoichiometric cells of 174 atoms, with no surface and no hydrogen of their own. A learned potential cooled each from a melt, at 30 K/ps from 1,900 to 700 K, at no pressure. Most compositions were cooled more slowly, but those like this one then tend to crystallise. 1 more of this film's cells was dropped for beginning to crystallise. r²SCAN relaxed the cells to zero pressure, though a cube keeps a shear stress of about 1 GPa, and aged them: it put a vacancy (neutral, and +2) or a proton at each O, or a hydride beside each metal atom, relaxed, undid that and relaxed again, and kept any form that was over 0.04 eV lower with no O–O or metal–metal bond. A wider search can still find lower ones. A sputtered or ALD film isn't made so, and its structure may differ.", "known_errors": "Against PySCF's r²SCAN with all electrons in 11 small molecules, the gradients at In, Ga and Zn were on average 10 to 12% too small with the usual potentials, and 2 to 4% with semicore ones, which free the next s and p shells. With either they were about 4% too small at O, and 3% too large at H. In four cells of amorphous InGaZnO₄, semicore potentials raised In's by 10%, Ga's by 9% and Zn's by 4%. No value here is corrected for that. In five defects' cells with the usual potentials, a cutoff of 600 eV or four k-points moved an element's in r²SCAN by under 1% on average. No larger cell was tried, and no second code has repeated a film.", "lab_check": "Against seven measured couplings of Zn, Ga and O in crystalline oxides and hydroxides, r²SCAN's median miss was 20%, which misses our bar of 15%, LAK's 20% and HSE06's 18%. r²SCAN's were 20 to 26% too small at three Ga, 43% at the one Zn, and up to 17% too large at three O. With semicore potentials, which we tried afterwards, its median miss was 18%. We found none at In or H, or in a film.", "series": "Quadrupole couplings: oxygen vacancies in amorphous In–Zn oxide (In:Zn = 5:1)", "cell": {"name": "cell 3, site 139", "atoms_with_no_defect": "In60 Zn12 O102", "side_Å": 13.24, "film's_density_g/cm³": 6.63}, "charge": "+2", "metals_about_the_vacant_site_in_the_perfect_film": "In4", "atoms_within_4_Å_of_the_defect_or_described_below,_by_their_numbers_in_this_cell,_xyz_in_Å": "the vacant site: 0.00 0.00 0.00; In 22: -0.43 1.31 -1.42; O 123: 0.93 -0.08 -2.24; In 47: 1.36 1.57 1.33; O 169: -1.91 -0.28 -1.59; O 119: 2.50 0.26 0.13; O 82: -0.95 -2.18 1.18; O 159: 0.54 2.67 -0.20; O 81: 0.17 0.75 2.75; In 18: -2.56 -1.30 0.17; O 168: 0.42 -2.63 -1.20; In 4: 2.24 -1.65 -1.05; Zn 69: -1.66 1.20 2.42; In 16: -0.55 -1.53 -2.84; O 138: -3.04 0.47 1.27; O 84: -2.20 2.47 -1.35; Zn 71: -0.67 -3.86 0.15; O 153: 2.52 -1.30 2.72; O 146: -1.85 3.06 1.64", "about_this_form": ["The film doesn't go back once this defect is undone, so its changes include a lasting rearrangement."], "nuclei": [{"nucleus": "¹⁷O of atom 82", "is": "the most changed O within 4 Å", "neighbours_(and_how_many_O_each_metal_has)": "Zn at 2.00 Å (5 O), In at 2.09 Å (6 O), In at 2.12 Å (6 O)", "from_the_defect_Å": 2.66, "in_the_perfect_film": "Zn at 1.98 Å (4 O), In at 2.14 Å (5 O), In at 2.15 Å (6 O), In at 2.39 Å (5 O)", "moved_from_there_Å": 0.46, "in_the_perfect_film_in_r²SCAN": {"C_Q_MHz": 1.63, "η": 0.3}, "C_Q_MHz": {"r²SCAN": -2.24, "LAK": -2.05, "HSE06": -2.45}, "η": {"r²SCAN": 0.79, "LAK": 0.73, "HSE06": 0.78}}, {"nucleus": "¹¹⁵In of atom 22", "is": "the most changed metal within 4 Å", "neighbours": "O at 2.07, 2.11, 2.12, 2.12 and 2.17 Å; nearest metal In at 3.17 Å", "from_the_defect_Å": 1.98, "in_the_perfect_film": "O at 2.10, 2.11, 2.14, 2.19, 2.19 and 2.22 Å; nearest metal In at 3.14 Å", "moved_from_there_Å": 0.17, "in_the_perfect_film_in_r²SCAN": {"C_Q_MHz": -148, "η": 0.23}, "C_Q_MHz": {"r²SCAN": 202, "LAK": 201, "HSE06": 216}, "η": {"r²SCAN": 0.45, "LAK": 0.46, "HSE06": 0.45}}], "other_atoms_within_4_Å": {"columns": "the atom (and its neighbours), its distance from the defect in Å, C_Q in MHz in the perfect film in r²SCAN, the same here in r²SCAN, LAK and HSE06, and η here in r²SCAN", "rows": ["O 123 (In4) 2.43 1.62 -3.08 -2.94 -3.22 0.27", "In 47 (4 O, was 5 O) 2.47 246 187 183 200 0.50", "O 169 (In4) 2.50 -1.79 1.65 1.60 1.72 0.30", "O 119 (In4) 2.52 1.26 2.05 1.96 2.10 0.52", "O 159 (In2Zn, was In3Zn) 2.73 -1.97 3.39 3.21 3.61 0.42", "O 81 (In2Zn) 2.85 3.65 5.05 4.54 5.38 0.36", "In 18 (6 O) 2.88 146 119 118 123 0.37", "O 168 (In3Zn, was In4) 2.92 -2.12 -3.40 -3.30 -3.51 0.19", "In 4 (6 O) 2.97 -313 -283 -282 -299 0.28", "Zn 69 (4 O) 3.17 21.2 19.3 19.6 19.6 0.73", "In 16 (6 O) 3.27 141 177 175 186 0.55", "O 138 (In3Zn) 3.33 -1.56 1.52 1.38 -1.71 1.00", "O 84 (In4) 3.57 -1.49 1.04 1.05 1.08 0.88", "Zn 71 (5 O, was 4 O) 3.92 18.8 -14.8 -15.0 -15.4 0.61", "O 153 (In3) 3.93 5.23 3.99 3.54 4.32 0.30", "O 146 (InZn3) 3.93 2.03 2.31 2.15 2.45 0.60"]}, "run_times": ["r²SCAN ground state, with core levels and field gradients, in VASP, 2 runs (173 to 174 atoms): 587 to 604 s each on 16 vCPUs (AMD EPYC).", "LAK ground state, with core levels and field gradients, in VASP (173 atoms): 905 s on 16 vCPUs (Intel Xeon).", "HSE06 ground state, with core levels and field gradients, in VASP (173 atoms): 3,724 s on 16 vCPUs (AMD EPYC)."]}